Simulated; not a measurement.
{"formula": "Li2CdGeO4", "space_group": "Pmn2_1", "property": "spin–orbit splittings at the band edges", "method": {"name": "r²SCAN with spin–orbit coupling", "program": "dft", "known_error": "In our tests on 11 semiconductors with no atom heavier than tellurium, r²SCAN's split-off energies were typically 5% under the measured ones (in Carrier and Wei, arXiv:cond-mat/0403409), while its gaps are usually too narrow, and its spin splittings have had only one test against measurement (Sakano et al., arXiv:1205.3005)."}, "notes": ["The bands, and so the gap, were made self-consistent with spin–orbit coupling, with no atom moved.", "Coordinates of k are in the reciprocal axes of the conventional cell.", "The remaining notes are on the crystal's structure and ground state.", "The gap in r²SCAN is typically 20 to 30% too narrow, by our tests."], "structure": {"cell": {"a": 6.656, "b": 5.436, "c": 5.13}, "sites": [["Li", "4b", 0.25, 0.1705, 0], ["Cd", "2a", 0, 0.6834, 0.0039], ["Ge", "2a", 0, 0.3143, 0.4935], ["O", "2a", 0, 0.2957, 0.1507], ["O", "2a", 0, 0.6315, 0.5733], ["O", "4b", 0.2124, 0.1649, 0.6222]], "relaxed_in": "r²SCAN", "starting_structure": "a measured one from the Crystallography Open Database"}, "values": {"r²SCAN_gap_without_the_coupling_eV": 3.09, "r²SCAN_gap_with_the_coupling_eV": 3.09, "valence_top_at": "zone-boundary point k = (0.5, 0, 0.5)", "conduction_bottom_at": "Γ", "valence_spin_splitting_meV": 0, "conduction_spin_splitting_meV": 0, "conduction_spin_splitting_coefficient_α_eV_Å": "under 0.05"}, "ground_state": {"method": "r²SCAN", "program": "dft", "energy_above_hull_meV_per_atom": 0, "magnetic_order": "none"}, "notes_on_the_results": {"notes": ["Without the coupling, neither edge is a threefold level that lies clear of the other bands, so no split-off energy is given.", "Spins at the valence edge: the band's two branches lie within 1 meV of each other. At the zone-boundary point k = (0.5, 0, 0.5) the level is fourfold, or nearly, so no one linear coefficient describes it.", "Spins at the conduction edge: the band's two branches lie within 1 meV of each other. Near Γ they have no splitting that is linear in k, or one with a coefficient under 0.05 eV Å."]}, "run_times": {"this_property": ["r²SCAN+SOC single point with band energies (16 atoms, 54 k-points, with a search for the band edges over many further k-points): 46 s on 16 vCPUs (AMD EPYC)."]}}